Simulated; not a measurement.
{"formula": "Ba5SrTe6", "space_group": "C2/m", "property": "infrared spectrum", "method": {"name": "r²SCAN+rVV10, from the harmonic vibrations at Γ and the Born charges, with the response to a field in r²SCAN", "program": "dft", "known_error": "In our tests of r²SCAN on 200 measured infrared and Raman lines of 41 crystals, half of the frequencies were within 1.6% and nine in ten within 7%, soft ones worst, but no intensity was compared with a measurement."}, "notes": ["By symmetry, the optical modes are 7Ag + 8Bg, seen in Raman spectra alone; and 7Au + 11Bu, seen in infrared spectra alone.", "Only a few kinds of bond are examined in naming a mode's motion, so it may also stretch others.", "The lines are at their harmonic, transverse frequencies. Stability away from Γ wasn't calculated. Intensities are areas, averaged over directions and for a mole of the formula as it's written. A relative one has the largest as 100, and is null where symmetry forbids the line. Brackets give the direction of the field that is absorbed. Only the main shares of the kinetic energy are given.", "The values leave out spin–orbit coupling.", "The remaining notes are on the crystal's structure and ground state.", "The gap in r²SCAN+rVV10 is typically 20 to 30% too narrow, by our tests.", "With spin–orbit coupling a gap in r²SCAN+rVV10 is usually too narrow, so it needn't be nearer the real one than the gap without."], "caution": "Some of these results are doubtful; see the notes after them.", "values": {"infrared_active_lines": 18, "strongest_line_cm-1": 103, "its_intensity_km_per_mol": 459, "total_intensity_km_per_mol": 1727, "highest_polar_longitudinal_frequency_cm-1": 145, "lines": [{"frequency_cm-1": 58, "symmetry": "Bg", "relative_intensity": null, "raman_active": true, "kinetic_energy": "Te 50%, Ba 50%"}, {"frequency_cm-1": 59, "symmetry": "Bu (⊥ b)", "relative_intensity": 0, "raman_active": false, "kinetic_energy": "Ba 49%, Te 47%"}, {"frequency_cm-1": 60, "symmetry": "Ag", "relative_intensity": null, "raman_active": true, "kinetic_energy": "Ba 54%, Te 46%"}, {"frequency_cm-1": 61, "symmetry": "Bg", "relative_intensity": null, "raman_active": true, "kinetic_energy": "Ba 52%, Te 48%"}, {"frequency_cm-1": 63, "symmetry": "Bu (⊥ b)", "relative_intensity": 0, "raman_active": false, "kinetic_energy": "Ba 49%, Te 46%"}, {"frequency_cm-1": 64, "symmetry": "Au (∥ b)", "relative_intensity": 0, "raman_active": false, "kinetic_energy": "Te 49%, Ba 44%"}, {"frequency_cm-1": 65, "symmetry": "Bg", "relative_intensity": null, "raman_active": true, "kinetic_energy": "Ba 57%, Te 43%"}, {"frequency_cm-1": 68, "symmetry": "Bu (⊥ b)", "relative_intensity": 2, "raman_active": false, "kinetic_energy": "Te 50%, Ba 32%, Sr 18%"}, {"frequency_cm-1": 76, "symmetry": "Bu (⊥ b)", "relative_intensity": 2, "raman_active": false, "kinetic_energy": "Ba 79%"}, {"frequency_cm-1": 76, "symmetry": "Au (∥ b)", "relative_intensity": 1, "raman_active": false, "kinetic_energy": "Ba 83%"}, {"frequency_cm-1": 79, "symmetry": "Ag", "relative_intensity": null, "raman_active": true, "kinetic_energy": "Te 94%"}, {"frequency_cm-1": 81, "symmetry": "Bg", "relative_intensity": null, "raman_active": true, "kinetic_energy": "Te 83%, Ba 17%"}, {"frequency_cm-1": 85, "symmetry": "Ag", "relative_intensity": null, "raman_active": true, "kinetic_energy": "Te 66%, Ba 34%"}, {"frequency_cm-1": 87, "symmetry": "Au (∥ b)", "relative_intensity": 9, "raman_active": false, "kinetic_energy": "Te 68%, Ba 30%"}, {"frequency_cm-1": 88, "symmetry": "Bu (⊥ b)", "relative_intensity": 17, "raman_active": false, "kinetic_energy": "Ba 64%, Te 30%", "motion": "stretches Ba–Te"}, {"frequency_cm-1": 89, "symmetry": "Ag", "relative_intensity": null, "raman_active": true, "kinetic_energy": "Te 95%"}, {"frequency_cm-1": 90, "symmetry": "Bg", "relative_intensity": null, "raman_active": true, "kinetic_energy": "Ba 58%, Te 42%", "motion": "stretches Ba–Te"}, {"frequency_cm-1": 92, "symmetry": "Bg", "relative_intensity": null, "raman_active": true, "kinetic_energy": "Ba 50%, Te 50%", "motion": "stretches Ba–Te"}, {"frequency_cm-1": 92, "symmetry": "Au (∥ b)", "relative_intensity": 0, "raman_active": false, "kinetic_energy": "Te 94%"}, {"frequency_cm-1": 95, "symmetry": "Bu (⊥ b)", "relative_intensity": 2, "raman_active": false, "kinetic_energy": "Te 59%, Ba 30%", "motion": "stretches Ba–Te"}, {"frequency_cm-1": 99, "symmetry": "Ag", "relative_intensity": null, "raman_active": true, "kinetic_energy": "Te 69%, Ba 31%"}, {"frequency_cm-1": 100, "symmetry": "Bu (⊥ b)", "relative_intensity": 82, "raman_active": false, "kinetic_energy": "Te 39%, Sr 31%, Ba 30%"}, {"frequency_cm-1": 102, "symmetry": "Au (∥ b)", "relative_intensity": 94, "raman_active": false, "kinetic_energy": "Te 55%, Ba 29%, Sr 16%", "motion": "stretches Ba–Te"}, {"frequency_cm-1": 103, "symmetry": "Bu (⊥ b)", "relative_intensity": 100, "raman_active": false, "kinetic_energy": "Te 45%, Sr 28%, Ba 27%", "motion": "stretches Ba–Te"}, {"frequency_cm-1": 105, "symmetry": "Ag", "relative_intensity": null, "raman_active": true, "kinetic_energy": "Te 74%, Ba 26%", "motion": "stretches Ba–Te"}, {"frequency_cm-1": 107, "symmetry": "Au (∥ b)", "relative_intensity": 9, "raman_active": false, "kinetic_energy": "Te 54%, Ba 30%, Sr 15%", "motion": "stretches Ba–Te"}, {"frequency_cm-1": 107, "symmetry": "Bu (⊥ b)", "relative_intensity": 37, "raman_active": false, "kinetic_energy": "Te 52%, Ba 45%", "motion": "stretches Ba–Te"}, {"frequency_cm-1": 108, "symmetry": "Ag", "relative_intensity": null, "raman_active": true, "kinetic_energy": "Te 56%, Ba 44%", "motion": "stretches Ba–Te"}, {"frequency_cm-1": 108, "symmetry": "Bg", "relative_intensity": null, "raman_active": true, "kinetic_energy": "Ba 65%, Te 35%", "motion": "stretches Ba–Te"}, {"frequency_cm-1": 110, "symmetry": "Au (∥ b)", "relative_intensity": 11, "raman_active": false, "kinetic_energy": "Sr 40%, Ba 35%, Te 25%"}, {"frequency_cm-1": 110, "symmetry": "Bg", "relative_intensity": null, "raman_active": true, "kinetic_energy": "Ba 50%, Te 50%", "motion": "stretches Ba–Te"}, {"frequency_cm-1": 111, "symmetry": "Bu (⊥ b)", "relative_intensity": 5, "raman_active": false, "kinetic_energy": "Ba 39%, Sr 37%, Te 24%"}, {"frequency_cm-1": 122, "symmetry": "Bu (⊥ b)", "relative_intensity": 2, "raman_active": false, "kinetic_energy": "Ba 67%, Sr 32%"}]}, "structure": {"cell": {"a": 8.526, "b": 14.764, "c": 8.524, "beta": 109.49}, "sites": [["Ba", "2a", 0, 0, 0], ["Ba", "4g", 0, 0.3319, 0], ["Ba", "4h", 0, 0.1662, 0.5], ["Sr", "2d", 0, 0.5, 0.5], ["Te", "4i", 0.2563, 0, 0.7464], ["Te", "8j", 0.2447, 0.337, 0.7453]], "relaxed_in": "r²SCAN+rVV10", "starting_structure": "a calculated one from the Alexandria database"}, "ground_state": {"method": "r²SCAN+rVV10", "program": "dft", "energy_above_hull_meV_per_atom": 6, "magnetic_order": "none"}, "notes_on_the_results": {"notes": ["The second strongest line, at 102 cm⁻¹, is 94% as strong as the strongest, so a small error could make them change places.", "The Born charges, as means over directions and each element's atoms, are 2.52 for Ba, 2.38 for Sr and −2.50 for Te."]}, "run_times": {"this_property": ["r²SCAN+rVV10 finite-difference Γ-point phonons with their ground state (12 atoms, 36 k-points): 72 s on 16 vCPUs (AMD EPYC).", "r²SCAN DFPT permittivity and Born charges with their ground state (12 atoms, 36 k-points, further k-points of its own for the field's response): 47 s on 16 vCPUs (AMD EPYC).", "Together these used 32 vCPU-minutes."]}}